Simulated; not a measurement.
{"formula": "C32H36FeN4", "space_group": "P-1", "property": "electric field gradients and quadrupole couplings", "method": {"name": "r²SCAN+rVV10", "program": "dft", "known_error": "In our tests on 74 crystals, none a known magnet or with a U, 83 quadrupole couplings lay typically 10% from the measured ones, but small ones can be far off, and in four salts with nearly degenerate d orbitals Fe's Mössbauer splittings were mostly 1.6 to 3 times too large."}, "notes": ["The gradients are for atoms at rest. Vzz is the tensor's principal value of largest size. A coupling is the size of eQVzz/h, for the isotope's tabulated quadrupole moment Q (Stone, IAEA, INDC(NDS)-0833, 2021). A site's number counts its element's sites in the structure's order.", "The gradients are those of the magnetic state, whose order, uneven filling of the orbitals or slight distortion can give a site a gradient or an asymmetry that the structure's symmetry forbids. Where it makes a site's atoms differ, the largest is given. An NQR line leaves out the hyperfine field of that order, which would split it.", "Our tests had no ²H, and no ¹⁴N in a molecule. Where water or a CH₃, NH₃ or NH₄ group turns, a measured coupling is an average, and can be far smaller.", "The remaining notes are on the crystal's structure and ground state.", "Without a U, the gap in r²SCAN+rVV10 of a compound with moments on an open d shell can be several times too narrow.", "r²SCAN+rVV10 can choose the wrong magnetic order, or give one to a crystal that really has none."], "caution": "Some of these results are doubtful; see the notes after them.", "structure": {"cell": {"a": 5.098, "b": 9.89, "c": 12.215, "alpha": 79.97, "beta": 85.35, "gamma": 88.63}, "sites": [["N", "2i", 0.1473, 0.0397, 0.8476], ["N", "2i", 0.2268, 0.117, 0.0586], ["H", "2i", 0.0201, 0.4463, 0.7058], ["H", "2i", 0.0337, 0.3151, 0.5676], ["H", "2i", 0.1021, 0.3862, 0.8434], ["H", "2i", 0.0843, 0.9625, 0.596], ["H", "2i", 0.1456, 0.4856, 0.1826], ["H", "2i", 0.0982, 0.6672, 0.921], ["H", "2i", 0.1506, 0.4431, 0.456], ["H", "2i", 0.1362, 0.2706, 0.4376], ["H", "2i", 0.1952, 0.6792, 0.7162], ["H", "2i", 0.275, 0.6929, 0.0843], ["H", "2i", 0.2774, 0.8519, 0.4066], ["H", "2i", 0.3357, 0.5379, 0.9467], ["H", "2i", 0.3496, 0.2238, 0.2933], ["H", "2i", 0.3311, 0.7569, 0.2506], ["H", "2i", 0.3994, 0.6478, 0.5364], ["H", "2i", 0.4395, 0.5513, 0.7408], ["H", "2i", 0.4852, 0.3716, 0.5994], ["H", "2i", 0.5003, 0.893, 0.4979], ["Fe", "1a", 0, 0, 0], ["C", "2i", 0.0257, 0.9704, 0.7781], ["C", "2i", 0.0448, 0.4775, 0.7858], ["C", "2i", 0.1415, 0.0033, 0.667], ["C", "2i", 0.1768, 0.1154, 0.1709], ["C", "2i", 0.1795, 0.3373, 0.4964], ["C", "2i", 0.2511, 0.5883, 0.7751], ["C", "2i", 0.2873, 0.6301, 0.8872], ["C", "2i", 0.3398, 0.0939, 0.6686], ["C", "2i", 0.3474, 0.2059, 0.2088], ["C", "2i", 0.3432, 0.1156, 0.7833], ["C", "2i", 0.4316, 0.2055, 0.0238], ["C", "2i", 0.4366, 0.7628, 0.0818], ["C", "2i", 0.4573, 0.3133, 0.5329], ["C", "2i", 0.4735, 0.8005, 0.1836], ["C", "2i", 0.4824, 0.8395, 0.4276], ["C", "2i", 0.5062, 0.2642, 0.1178]], "relaxed_in": "r²SCAN+rVV10", "starting_structure": "a measured one from the Crystallography Open Database"}, "values": {"sites": {"N1": {"Vzz_1e21_V_per_m2": 3.98, "asymmetry": 0.39, "Vzz_axis": "at 36° to its shortest bond (to C)", "isotope": "14N", "quadrupole_coupling_size_MHz": 1.97, "highest_NQR_line_MHz": 1.67}, "N2": {"Vzz_1e21_V_per_m2": 3.99, "asymmetry": 0.38, "Vzz_axis": "at 36° to its shortest bond (to C)", "isotope": "14N", "quadrupole_coupling_size_MHz": 1.97, "highest_NQR_line_MHz": 1.66}, "H1": {"Vzz_1e21_V_per_m2": 2.85, "asymmetry": 0.03, "isotope": "2H", "quadrupole_coupling_size_MHz": 0.197, "highest_NQR_line_MHz": 0.149}, "H2": {"Vzz_1e21_V_per_m2": 2.82, "asymmetry": 0.02, "isotope": "2H", "quadrupole_coupling_size_MHz": 0.195, "highest_NQR_line_MHz": 0.147}, "H3": {"Vzz_1e21_V_per_m2": 2.76, "asymmetry": 0.03, "isotope": "2H", "quadrupole_coupling_size_MHz": 0.191, "highest_NQR_line_MHz": 0.145}, "H4": {"Vzz_1e21_V_per_m2": 2.99, "asymmetry": 0.06, "isotope": "2H", "quadrupole_coupling_size_MHz": 0.207, "highest_NQR_line_MHz": 0.158}, "H5": {"Vzz_1e21_V_per_m2": 2.78, "asymmetry": 0.02, "isotope": "2H", "quadrupole_coupling_size_MHz": 0.192, "highest_NQR_line_MHz": 0.145}, "H6": {"Vzz_1e21_V_per_m2": 2.67, "asymmetry": 0.03, "isotope": "2H", "quadrupole_coupling_size_MHz": 0.185, "highest_NQR_line_MHz": 0.14}, "H7": {"Vzz_1e21_V_per_m2": 2.85, "asymmetry": 0.02, "isotope": "2H", "quadrupole_coupling_size_MHz": 0.197, "highest_NQR_line_MHz": 0.149}, "H8": {"Vzz_1e21_V_per_m2": 2.81, "asymmetry": 0.03, "isotope": "2H", "quadrupole_coupling_size_MHz": 0.194, "highest_NQR_line_MHz": 0.147}, "H9": {"Vzz_1e21_V_per_m2": 2.73, "asymmetry": 0.02, "isotope": "2H", "quadrupole_coupling_size_MHz": 0.189, "highest_NQR_line_MHz": 0.142}, "H10": {"Vzz_1e21_V_per_m2": 2.87, "asymmetry": 0.1, "isotope": "2H", "quadrupole_coupling_size_MHz": 0.198, "highest_NQR_line_MHz": 0.154}, "H11": {"Vzz_1e21_V_per_m2": 2.69, "asymmetry": 0.01, "isotope": "2H", "quadrupole_coupling_size_MHz": 0.186, "highest_NQR_line_MHz": 0.14}, "H12": {"Vzz_1e21_V_per_m2": 2.68, "asymmetry": 0.03, "isotope": "2H", "quadrupole_coupling_size_MHz": 0.185, "highest_NQR_line_MHz": 0.14}, "H13": {"Vzz_1e21_V_per_m2": 3.03, "asymmetry": 0.07, "isotope": "2H", "quadrupole_coupling_size_MHz": 0.21, "highest_NQR_line_MHz": 0.161}, "H14": {"Vzz_1e21_V_per_m2": 2.87, "asymmetry": 0.1, "isotope": "2H", "quadrupole_coupling_size_MHz": 0.198, "highest_NQR_line_MHz": 0.154}, "H15": {"Vzz_1e21_V_per_m2": 2.74, "asymmetry": 0.02, "isotope": "2H", "quadrupole_coupling_size_MHz": 0.189, "highest_NQR_line_MHz": 0.143}, "H16": {"Vzz_1e21_V_per_m2": 2.72, "asymmetry": 0.02, "isotope": "2H", "quadrupole_coupling_size_MHz": 0.188, "highest_NQR_line_MHz": 0.142}, "H17": {"Vzz_1e21_V_per_m2": 2.73, "asymmetry": 0.03, "isotope": "2H", "quadrupole_coupling_size_MHz": 0.189, "highest_NQR_line_MHz": 0.143}, "H18": {"Vzz_1e21_V_per_m2": 2.72, "asymmetry": 0.02, "isotope": "2H", "quadrupole_coupling_size_MHz": 0.188, "highest_NQR_line_MHz": 0.142}, "Fe": {"Vzz_1e21_V_per_m2": 15.0, "asymmetry": 0.11}, "C1": {"Vzz_1e21_V_per_m2": -2.14, "asymmetry": 0.65}, "C2": {"Vzz_1e21_V_per_m2": 0.45, "asymmetry": 0.41}, "C3": {"Vzz_1e21_V_per_m2": 1.72, "asymmetry": 0.54}, "C4": {"Vzz_1e21_V_per_m2": -2.16, "asymmetry": 0.64}, "C5": {"Vzz_1e21_V_per_m2": 0.41, "asymmetry": 0.55}, "C6": {"Vzz_1e21_V_per_m2": -0.43, "asymmetry": 0.92}, "C7": {"Vzz_1e21_V_per_m2": 0.49, "asymmetry": 0.77}, "C8": {"Vzz_1e21_V_per_m2": 2.42, "asymmetry": 0.41}, "C9": {"Vzz_1e21_V_per_m2": 1.8, "asymmetry": 0.5}, "C10": {"Vzz_1e21_V_per_m2": -2.15, "asymmetry": 0.58}, "C11": {"Vzz_1e21_V_per_m2": -2.19, "asymmetry": 0.64}, "C12": {"Vzz_1e21_V_per_m2": 2.5, "asymmetry": 0.07}, "C13": {"Vzz_1e21_V_per_m2": -0.61, "asymmetry": 0.98}, "C14": {"Vzz_1e21_V_per_m2": 2.34, "asymmetry": 0.08}, "C15": {"Vzz_1e21_V_per_m2": -0.64, "asymmetry": 0.71}, "C16": {"Vzz_1e21_V_per_m2": 2.46, "asymmetry": 0.39}}}, "ground_state": {"method": "r²SCAN+rVV10", "program": "dft", "energy_above_hull_meV_per_atom": 121, "magnetic_order": "ferromagnetic", "kind_of_order_is_decided_in_this_method": false}, "notes_on_the_results": {"notes": ["By Löwdin's projections, N1's p orbital along the axis of Vzz holds 1.15 electrons, and the two across it 1.43 each on average; N2's p orbital along the axis of Vzz holds 1.15 electrons, and the two across it 1.43 each on average. These counts move charge from anions to cations, so they compare only between sites with like neighbours, and to about 0.03 electron. In our tests such counts followed large changes of a gradient, but not always those of about 10%.", "Where the asymmetry is near 1, Vzz's sign and axis say little.", "The remaining notes are on the crystal's structure and ground state.", "The magnetic order is undecided, since the lowest states are too close to rank with confidence."]}, "run_times": {"this_property": ["r²SCAN+rVV10 single point with electric field gradients (73 atoms, 72 k-points, spin-polarised): 2.5 min on 16 vCPUs (Intel Xeon).", "r²SCAN+rVV10 single point (73 atoms, 72 k-points, spin-polarised): 1.8 min on 16 vCPUs (AMD EPYC).", "Together these used 69 vCPU-minutes."]}}